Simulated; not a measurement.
{"formula": "In2TeSe2", "space_group": "I4_1md", "property": "phonon spectrum", "method": {"name": "harmonic phonons by finite displacements in r²SCAN+rVV10", "program": "The DFT code for the forces and phonopy 4.13 for the interpolation, with our own scripts for the force constants and sums", "known_error": "In our tests of r²SCAN on insulators without moments, the highest optical frequency at Γ, without any longitudinal shift, was typically 1.3% from the measured one (91 crystals) and the entropy at 298 K 1.2% (62), with nine in ten within about 6 and 4%, but one soft polar mode was 30% too low."}, "notes": ["The force constants are from frozen waves at 4 distinct wavevectors, on a superlattice that is at least 15 Å across.", "The LO–TO splitting is from Born charges and ε∞ found by perturbation theory with r²SCAN.", "The optical frequencies at Γ are without the shift of the longitudinal modes.", "The sums over the modes are given whether or not the crystal survives to each temperature, and leave out anharmonicity and thermal expansion.", "An instability between the calculated wavevectors could be missed, as could a weak one to a uniform strain.", "The Debye temperature is that of a Debye spectrum with the same mean frequency, and can lie far from the usual one, which rests on the sound waves.", "The dispersion's lines are in the reciprocal axes of the conventional cell, and run from Γ up to the wave that doubles the primitive cell. A point with * is interpolated, which is least sure for the lowest branches, and can make a real mode imaginary. At ζ = 0 the longitudinal modes have their shift for that direction.", "Wavevectors q are in the reciprocal axes of the conventional cell.", "The values leave out spin–orbit coupling.", "The remaining notes are on the crystal's structure and ground state.", "The gap in r²SCAN+rVV10 is typically 20 to 30% too narrow, by our tests.", "With spin–orbit coupling a gap in r²SCAN+rVV10 is usually too narrow, so it needn't be nearer the real one than the gap without."], "values": {"has_imaginary_modes": false, "highest_frequency_cm-1": 239, "optical_frequencies_at_gamma_cm-1": [29, 37, 37, 40, 40, 56, 65, 65, 65, 87, 123, 147, 154, 154, 156, 163, 166, 166, 167, 192, 198, 198, 205, 213, 213, 231, 232], "highest_longitudinal_frequency_at_gamma_cm-1": 239, "frequencies_at_zone_boundary_cm-1": {"q = (1/2, 0, 1/2)": [18, 24, 26, 33, 37, 40, 51, 52, 58, 59, 71, 77, 93, 110, 141, 150, 151, 158, 160, 165, 171, 181, 196, 197, 208, 209, 212, 215, 229, 231], "q = (0, 0, 1)": [19, 19, 36, 36, 45, 45, 48, 48, 55, 55, 73, 73, 114, 114, 148, 148, 150, 150, 161, 161, 174, 174, 195, 195, 210, 210, 215, 215, 226, 226], "q = (1/2, 1/2, 0)": [20, 20, 33, 33, 45, 45, 54, 54, 60, 60, 78, 78, 94, 94, 141, 141, 154, 154, 163, 163, 181, 181, 202, 202, 204, 204, 217, 217, 226, 226]}, "dispersion_cm-1": {"(ζ, 0, 0)": {"ζ = 0": [0, 0, 0, 29, 37, 37, 40, 41, 56, 65, 65, 65, 87, 123, 147, 154, 154, 156, 163, 166, 167, 187, 192, 198, 202, 205, 213, 219, 231, 232], "ζ = 1/2*": [21, 24, 27, 33, 41, 42, 48, 52, 58, 59, 69, 77, 90, 112, 141, 150, 152, 160, 160, 163, 171, 184, 196, 197, 203, 211, 212, 220, 226, 230], "ζ = 1": [19, 19, 36, 36, 45, 45, 48, 48, 55, 55, 73, 73, 114, 114, 148, 148, 150, 150, 161, 161, 174, 174, 195, 195, 210, 210, 215, 215, 226, 226]}, "(ζ, ζ, 0)": {"ζ = 0": [0, 0, 0, 29, 37, 37, 40, 41, 56, 65, 65, 65, 87, 123, 147, 154, 154, 156, 163, 166, 167, 187, 192, 198, 202, 205, 213, 219, 231, 232], "ζ = 1/4*": [13, 23, 27, 33, 38, 41, 44, 51, 56, 63, 71, 71, 86, 114, 141, 149, 154, 159, 159, 166, 175, 183, 197, 199, 205, 205, 214, 216, 228, 231], "ζ = 1/2": [20, 20, 33, 33, 45, 45, 54, 54, 60, 60, 78, 78, 94, 94, 141, 141, 154, 154, 163, 163, 181, 181, 202, 202, 204, 204, 217, 217, 226, 226]}, "(0, 0, ζ)": {"ζ = 0": [0, 0, 0, 29, 37, 37, 40, 40, 56, 65, 65, 65, 90, 123, 147, 154, 154, 156, 163, 166, 166, 167, 198, 198, 205, 207, 213, 213, 232, 239], "ζ = 1/2*": [14, 14, 34, 36, 36, 39, 43, 43, 52, 63, 69, 69, 99, 121, 147, 150, 150, 158, 159, 165, 170, 170, 197, 197, 208, 210, 212, 212, 231, 233], "ζ = 1": [19, 19, 36, 36, 45, 45, 48, 48, 55, 55, 73, 73, 114, 114, 148, 148, 150, 150, 161, 161, 174, 174, 195, 195, 210, 210, 215, 215, 226, 226]}}, "density_of_states": {"bin_width_cm-1": 20, "percent_of_modes": [2, 13, 16, 8, 3, 3, 0, 14, 10, 8, 14, 7]}, "mean_frequency_cm-1": 124, "mean_frequency_by_element_cm-1": {"In": 122, "Te": 85, "Se": 146}, "debye_temperature_of_the_mean_frequency_K": 238, "widest_gap_cm-1": 17, "branch_groups": [{"branches": 12, "range_cm-1": [0, 79], "kinetic_energy_percent": {"In": 45, "Te": 30, "Se": 25}}, {"branches": 2, "range_cm-1": [85, 123], "kinetic_energy_percent": {"In": 54, "Se": 34, "Te": 12}}, {"branches": 16, "range_cm-1": [140, 239], "kinetic_energy_percent": {"Se": 52, "In": 35, "Te": 13}}], "zero_point_energy_meV_per_atom": 23.1, "vibrational_free_energy_meV_per_atom": {"50 K": 21, "100 K": 13, "200 K": -16, "298 K": -56, "600 K": -224, "1000 K": -506}, "vibrational_entropy_J_per_K_mol_atoms": {"50 K": 9.7, "100 K": 20.1, "200 K": 34.7, "298 K": 44.1, "600 K": 61.2, "1000 K": 73.9}, "isochoric_heat_capacity_J_per_K_mol_atoms": {"50 K": 11.4, "100 K": 18.6, "200 K": 22.9, "298 K": 24.0, "600 K": 24.7, "1000 K": 24.9}, "isochoric_specific_heat_at_298_K_J_per_g_K": 0.233, "mean_on_site_force_constant_N_per_m": {"In": 137, "Te": 84, "Se": 118}, "rms_displacement_along_one_axis_at_298_K_Å": {"In": 0.151, "Te": 0.195, "Se": 0.147}, "rms_displacement_along_one_axis_at_0_K_Å": {"In": 0.046, "Te": 0.053, "Se": 0.048}, "rms_displacement_by_axis_at_298_K_Å": {"In": {"c": 0.149, "perpendicular to c": 0.152}, "Te": {"c": 0.158, "perpendicular to c": 0.211}, "Se": {"c": 0.145, "perpendicular to c": 0.148}}}, "structure": {"cell": {"a": 7.698, "c": 11.441}, "sites": [["In", "8b", 0, 0.2301, 0], ["Te", "4a", 0, 0, 0.5944], ["Se", "8b", 0, 0.2458, 0.2265]], "relaxed_in": "r²SCAN+rVV10", "starting_structure": "a calculated one, made by putting other elements into a structure from the Materials Project or the Crystallography Open Database and relaxing it with the learned potential PET-OMat"}, "ground_state": {"method": "r²SCAN+rVV10", "program": "dft", "energy_above_hull_meV_per_atom": 9, "magnetic_order": "none"}, "notes_on_the_results": {"notes": ["The zone's boundary is listed only where a wave doubles the cell. The softest mode there has 41% of its kinetic energy on In, 30% on Te and 29% on Se, and moves the atoms mostly perpendicular to c."]}, "run_times": {"this_property": ["r²SCAN+rVV10 single point (10 atoms, 4×4×4 k-mesh): 17 s on 4 vCPUs (AMD EPYC).", "r²SCAN+rVV10 single point, 41 runs: from 11 s (10 atoms, 4×4×4 k-mesh) to 33 s (20 atoms, 32 k-points) on 16 vCPUs (AMD EPYC), summing to 14 min.", "r²SCAN DFPT permittivity and Born charges with their ground state (10 atoms, 75 k-points, further k-points of its own for the field's response): 31 s on 16 vCPUs (AMD EPYC).", "phonopy, phonon spectrum and thermal properties from given force constants (10 atoms): 3 s on 4 vCPUs (AMD EPYC).", "phonopy, phonon density of states from given force constants (10 atoms): 2 s on 4 vCPUs (AMD EPYC).", "phonopy, phonon dispersion from given force constants (10 atoms): 2 s on 4 vCPUs (AMD EPYC).", "Together these used 4.0 vCPU-hours."]}}